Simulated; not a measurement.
{"formula": "Ca2SnSbO6", "space_group": "P2_1/m", "property": "orbital make-up of the electronic states", "method": {"name": "r²SCAN, with Löwdin's projections of the states", "program": "our DFT code", "known_error": "In our tests on 61 crystals, our DFT code and VASP agreed within 0.05 eV on a centre and 1 point on a share nine times in ten, but another choice of orbitals often changes a share by 10 to 60% of itself, and typically moves a centre by 0.1 eV, or by 0.3 for an early metal's d and 0.7 for a metal's p."}, "notes": ["Our DFT code projects the states on free atoms' orbitals, made orthogonal by Löwdin's method, and our own script averages over energy, so counts and shares are approximate.", "A shell's centre is the mean energy of the middle 80% of its filled states, over all its element's atoms, and its marks are the means around their 10% and 90% points. Its count includes its share of the bonds, so a formally empty shell has one too.", "What a shell has below the lowest energy that is counted, as in the 2s bands of N, O and F, is left out, so its count can be short.", "Energies are from the Fermi level, and states are counted down to −12 eV, or −17 for Sn 5s and Sb 5s. A shell may have gaps between its marks, so its centre is a mean and needn't be a level. Weight in a distant band can pull a mark far out, and the centre too.", "Densities of states are of both spins, and are converged to about 5%, except beside narrow peaks and in dips. Those at the Fermi level are averaged over about 0.1 eV, so beside a steep edge they take in its tail.", "The rest of the states lies in shells that aren't named, such as most elements' outer s, or in no orbital, as between the atoms. Most metals' empty p shells aren't projected on, so their neighbours' counts and shares take in part of that weight.", "The empty d shell of Ca is projected on for the shares, and not for the counts.", "The d shell of Ca is wide enough to take in part of the neighbours' states, so its weight at the Fermi level can be too high.", "These states are calculated without spin–orbit coupling, which would split Sb 5p and Sn 5p."], "caution": "The crystal's structure or ground state is in some doubt; see the notes after the results.", "values": {"filled_shells": {"Sn 5s": {"electrons_per_atom": 0.7, "centre_eV": -8.98, "lower_mark_eV": -10.8, "upper_mark_eV": -3.9}, "Sn 5p": {"electrons_per_atom": 0.9, "centre_eV": -6.65, "lower_mark_eV": -8.4, "upper_mark_eV": -4.8}, "Sb 5s": {"electrons_per_atom": 1.2, "centre_eV": -8.39, "lower_mark_eV": -11.9, "upper_mark_eV": -0.3}, "Sb 5p": {"electrons_per_atom": 1.2, "centre_eV": -7.3, "lower_mark_eV": -9.1, "upper_mark_eV": -5.3}, "O 2p": {"electrons_per_atom": 5.1, "centre_eV": -5.04, "lower_mark_eV": -8.0, "upper_mark_eV": -3.8}}, "states_at_the_fermi_level_per_eV_per_atom": 0.093, "mean_states_per_eV_per_atom_in_ranges_from_the_fermi_level": {"−1.5 to 0 eV": 0.066, "−0.3 to 0 eV": 0.099, "0 to 0.3 eV": 0.08, "0 to 1.5 eV": 0.071}, "shares_at_the_fermi_level_percent": {"O 2p": 44, "Sb 5s": 35, "Sb 5p": 3, "Sn 5s": 3, "Sn 5p": 3, "Ca 3d": 2, "the rest": 10}, "states_at_the_fermi_level_per_eV_per_atom_of_its_element": {"Ca 3d": 0.011, "Sn 5s": 0.03, "Sn 5p": 0.025, "Sb 5s": 0.32, "Sb 5p": 0.031, "O 2p": 0.069}}, "structure": {"cell": {"a": 5.56, "b": 8.008, "c": 5.771, "beta": 90.08}, "sites": [["Ca", "2e", 0.0153, 0.25, 0.4418], ["Ca", "2e", 0.4836, 0.25, 0.9465], ["Sn", "2a", 0, 0, 0], ["Sb", "2d", 0.5, 0, 0.5], ["O", "2e", 0.6002, 0.25, 0.5369], ["O", "2e", 0.8898, 0.25, 0.0427], ["O", "4f", 0.1943, 0.0573, 0.7022], ["O", "4f", 0.3008, 0.0572, 0.1986]], "relaxed_in": "r²SCAN", "starting_structure": "a calculated one from the Materials Project"}, "ground_state": {"method": "r²SCAN", "program": "our DFT code", "energy_above_hull_meV_per_atom": 112, "magnetic_order": "none"}, "notes_on_the_results": {"notes": ["Within 1.5 eV of the Fermi level the density of states, per eV and atom and averaged over about 0.1 eV, is highest (0.10) at −0.20 eV. Within 1.5 eV of the Fermi level it is lowest (0.009) at the lower end of that range.", "The remaining notes are on the crystal's structure and ground state.", "By the formula's charges, its Sb has a partly filled s shell, so in the real crystal those ions may split into two valences and open a gap. In our tests BaBiO₃, SrBiO₃ and BiO₂ were metals with one Bi site, but had gaps in lower forms with two."]}, "run_times": {"this_property": ["Our DFT code, r²SCAN single point with density of states, 2 runs (20 atoms, 210 k-points, 1,152-point k-mesh for the density of states): 49 to 61 s each on 16 vCPUs (AMD EPYC).", "Of these, the runs added for the analysis of the shells (methods run: r²SCAN) used 13 vCPU-minutes.", "Of these, the runs added for the analysis of the Fermi level (methods run: r²SCAN) used 16 vCPU-minutes.", "A calculation may also rest on runs that weren't added for it."]}}